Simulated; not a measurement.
{"formula": "Lu2Ru2O7", "space_group": "Fd-3m", "property": "vacancy", "of": {"defect": "O vacancy", "site": ["O", "48f", 0.4111, 0.125, 0.125], "charge": 0}, "method": {"name": "r²SCAN supercell, relaxed in a fixed cell", "program": "dft", "known_error": "In 25 pure metals the vacancy's energy was 0.3 eV from the measured one on average and up to 1.1 eV off, and O's in twelve oxides 0.8 eV and up to 1.9; no alloy or metallic compound was checked, and of magnetic compounds only two oxides, whose O vacancies were 0.3 and 0.9 eV too high."}, "notes": ["It is in an antiferromagnetic supercell of 88 atoms that repeats every 10.1 Å.", "In the compound the chemical potential of O is at most its element's, and wherever it is lower, the vacancy costs less by as much.", "This functional tends to spread electrons that may really be localised, with a distortion and a deep level, and no starting structure was made to localise one.", "Only the neutral defect was calculated, though in a crystal with a gap a charged one may cost less.", "An element's sites are numbered in the order in which the structure lists them.", "The remaining notes are on the crystal's structure and ground state.", "r²SCAN can choose the wrong magnetic order, or give one to a crystal that really has none."], "caution": "The crystal's structure or ground state is in some doubt; see the notes after the results.", "values": {"formation_energy_with_its_atom_put_in_its_element_eV": 3.88, "the_same_with_no_atom_moved_eV": 4.75, "element_as": "O₂ molecules", "change_of_net_moment_muB": null}, "structure": {"origin_choice": 2, "cell": {"a": 10.051}, "sites": [["Lu", "16c", 0, 0, 0], ["Ru", "16d", 0.5, 0.5, 0.5], ["O", "8a", 0.125, 0.125, 0.125], ["O", "48f", 0.4111, 0.125, 0.125]], "relaxed_in": "r²SCAN", "starting_structure": "a calculated one from the Materials Project"}, "ground_state": {"method": "r²SCAN", "program": "dft", "energy_above_hull_meV_per_atom": 0, "magnetic_order": "antiferromagnetic", "kind_of_order_is_decided_in_this_method": false}, "notes_on_the_results": {"notes": ["Of the sites that DFT relaxed, the cheapest is O2.", "Relaxing moves the nearest atoms: 2 Ru by 0.03 Å inwards on average; 2 Lu by 0.24 Å outwards on average.", "It has a net moment of 1.12 μB. This cell's electrons don't divide between the spins in whole numbers, as a lone defect's would, so its moment is unsure. The crystal's gap in r²SCAN is 0.12 eV, and the vacancy leaves 1.0 electrons in the conduction band or near it. Electrons or holes crowd the band of so small a cell, and an estimate of that, 0.14 eV, has been taken off the energy. Even so, the vacancy's energy can lie 0.5 eV from a lone one's.", "A learned potential (PET-OMat) gave DFT its first guesses, and found no other low minimum by pushing the atoms around this vacancy. Also relaxed: another O2, 0.05 eV higher (its largest move is Lu's 0.20 Å); a third O2, 0.09 eV higher (its largest move is Ru's 0.23 Å and its shortest new contact is Ru–Ru at 3.09 Å). A further site was relaxed only with that potential, which puts O1 higher, though it can misrank them.", "The remaining notes are on the crystal's structure and ground state.", "The magnetic order is undecided, since the states that were compared may fill their orbitals differently.", "In its magnetic order, a distortion shifts atoms by up to 0.02 Å, which is averaged out in the structure that is given.", "Without a U, the gap in r²SCAN of a compound with moments on an open d shell can be several times too narrow.", "The ground state leaves out spin–orbit coupling, which is strong on Ru, and can change or remove the moments, and with them the order and any gap."]}, "run_times": {"this_property": ["The learned potential PET-OMat, relaxations of a supercell with a vacancy (87 atoms, 4 defect positions): 73 s on 16 vCPUs (AMD EPYC).", "r²SCAN relaxation in a fixed cell, 4 runs (16 k-points, spin-polarised): from 2.7 min (87 atoms, 5 steps) to 5.8 min (87 atoms, 7 steps) on 16 vCPUs (AMD EPYC), summing to 17 min.", "r²SCAN single point, 8 runs (spin-polarised): from 17 s (44 atoms, 32 k-points) to 7.3 min (87 atoms, 36 k-points) on 16 vCPUs, summing to 27 min.", "Together these used 12 vCPU-hours.", "Its runs, timed or not, include those on the perfect crystal, but not any shared ones behind its element's energy."]}}